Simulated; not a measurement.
{"formula": "Sr2AuP2", "space_group": "C2/m", "property": "optical response and colour of a metal", "method": {"name": "r²SCAN+rVV10", "program": "dft", "known_error": "In our tests on 21 metals, its reflectance near 633 nm missed the measured one by 4 percentage points in the median, but by 19 to 28 in copper, TiN and AuAl₂, and in an earlier test by 38 in VN."}, "notes": ["The spectrum is that of independent particles, without local fields or spin–orbit coupling. The free electrons' damping isn't calculated, but taken as 0.1 eV. The transitions between bands are smeared by 0.1 eV, and their lifetimes, which would smooth peaks and dips, are left out.", "A reflectance is a flat surface's at normal incidence, and the colour is that of its mirror reflection in daylight. They and ε are means over polarisations. The film is free-standing and has that mean ε, and the sunlight is AM1.5G. The sphere is far smaller than the wavelength, and a value for a range is a mean over photon energy.", "r²SCAN+rVV10 puts the filled d bands of Au too high, so any transitions from them begin too low, in a true metal by some tenths of an eV."], "caution": "Some of these results are doubtful; see the notes after them.", "values": {"unscreened_plasma_energy_of_free_electrons_eV": null, "polarisation_of_plasmon_and_onset": "none, as they are those of the mean ε", "lowest_plasmon_eV": null, "interband_onset_eV": 0.42, "reflectance_percent": {"450 nm": 37, "550 nm": 37, "633 nm": 35, "650 nm": 35}, "permittivity_at_633_nm": {"ε1": 11, "ε2": 9.3}, "interband_ε2": {"0.5 eV": 1.5, "0.75 eV": 3.1, "1 eV": 3.8, "1.25 eV": 4.8, "1.5 eV": 8.2, "2 eV": 9.3, "3 eV": 11, "5 eV": 6.0}, "colour_CIELAB": {"L*": 67, "a*": -1, "b*": -1, "C*": 1}, "sunlight_absorbed_by_an_opaque_piece_percent": 63, "daylight_through_a_10_nm_film_percent": 36, "width_of_hyperbolic_range_eV": 0.0, "absorption_of_a_small_sphere_in_water_um2_per_um3": {"400 to 700 nm": 10, "700 to 1350 nm": 2.7}, "mean_interband_ε2_from_800_to_2500_nm": 4.2}, "structure": {"cell": {"a": 11.299, "b": 4.291, "c": 10.704, "beta": 110.65}, "sites": [["Sr", "4i", 0.0881, 0, 0.4065], ["Sr", "4i", 0.2977, 0, 0.8504], ["Au", "4i", 0.4297, 0, 0.1787], ["P", "4i", 0.0467, 0, 0.923], ["P", "4i", 0.3387, 0, 0.3596]], "relaxed_in": "r²SCAN+rVV10", "starting_structure": "a calculated one from the Alexandria database"}, "ground_state": {"method": "r²SCAN+rVV10", "program": "dft", "energy_above_hull_meV_per_atom": 71, "magnetic_order": "none"}, "notes_on_the_results": {"notes": ["In this method it is a semimetal, whose few free carriers depend on how the Fermi level is smeared. Their plasma energy comes out about 0.8 eV (1.1 along b, 0.8 at 11° from c and 0.5 at 32° from a), which is too rough to count as a value, and the plasmon gets none either.", "Up to 8 eV, the mean ε₂ of the transitions between bands has local peaks of 11 at 1.7 eV, 11 at 2.4 eV and 6.7 at 5.7 eV. It first reaches 1 at 0.42 eV.", "At 633 nm, by axis, ε is 6.2 + 6.6i at 36° from a, 8.7 + 7.1i along b and 17 + 14i at 15° from c. Depending on the polarisation, the reflectance runs from 29 to 45%, a contrast of 16 points.", "The absorption of a small sphere of it in water has no strong, clear peak between 0.5 and 5 eV, but rises to 62 μm² per μm³ by 5 eV. The sphere's plasmon needs ε₁ near −3.5 and a small ε₂.", "From 5.69 eV to 7.95 eV, ε₁ is negative for one polarisation and positive for another, and that is the widest of several such stretches. But to count as hyperbolic it has to be larger in size than ε₂ in both, and no such range is 0.05 eV wide. Within that stretch it comes nearest at 6.88 eV, where ε is −0.64 + 4.1i at 18° from c and 0.69 + 4.7i at 38° from a."]}, "run_times": {"this_property": ["r²SCAN+rVV10 single point with independent-particle optics (10 atoms, 240 k-points, 120-point k-mesh for the optics, 138 bands, k·p interpolation between the k-points): 75 s on 16 vCPUs (Intel Xeon)."]}}